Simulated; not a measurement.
{"film": "amorphous In–Ga–Zn oxide (In:Ga:Zn = 3:1:1)", "defect": "one added H", "method": "Plane-wave PAW DFT in VASP 6.6.1, with the potentials In_d, Ga_d_GW, Zn, O and H, at 450 eV, in a periodic amorphous cell of about 72 metal atoms, made self-consistent at the one k-point (¼, ¼, ¼). Each run begins with a rough one in PBEsol, which in a charged cell gives a BRMIX warning, as it starts from neutral atoms. Every run is a single point at a structure that r²SCAN relaxed in our DFT code, in a cell that a learned potential had quenched. A defect's structure is a minimum from a search about one site. It needn't be the lowest there, nor its charge the stable one. The cell has one defect for about 100 O, and a uniform background cancels any charge. Its O are matched to the perfect film's by the least movement, which also names any vacant site, and a distance from the defect is from the nearest of that site and its H. The O K edge is the absorption of X-rays by one O's 1s electron, in the dipole approximation, as the mean of three polarisations. The cell is made self-consistent, without spin, with a whole 1s electron or half of one taken from that O and from the cell, in the meta-GGA r²SCAN or LAK. With that density held, the empty levels are found at four special k-points. A line's energy is its level, plus the cost in total energy of the whole hole in the same functional, plus one constant for each method, which puts crystalline ZnO's highest peak at 537.6 eV, the median of seven published spectra, which span 1.1 eV. Lines are Gaussians, 1 eV wide at half height, and there are no vibrations or excitations of a second electron. Everything is for 528 to 548 eV. The edge is where the cross-section first reaches 0.25 Mb, the mean energy is weighted by it, and a peak is a maximum that stands out by 3% of the highest. An initial-state shift is the depth of r²SCAN's 1s level with no hole, less the mean in the perfect cell. For that, the levels of the half of the atoms that lie furthest from the defect are aligned with the perfect cell's. The O is the hydroxyl's, or at a vacancy the one within 4 Å whose level the vacancy changes most, up or down. It's compared with the O at the same site of the perfect film. A film's spectrum would be the mean over all its O. The initial-state shifts aren't corrected for the charged defect's periodic images or background. In, Ga and Zn count as bonded to O within 2.65, 2.35 and 2.5 Å, and to H within 2.45, 2.2 and 2.25, and H to O within 1.3.", "film's_making": "The film is modelled by 8 cubic, periodic and stoichiometric cells of 168 atoms, with no surface and no hydrogen of their own. A learned potential cooled each from a melt, at 10 K/ps from 1,900 to 700 K, at no pressure. r²SCAN relaxed the cells to zero pressure, though a cube keeps a shear stress of about 1 GPa, and aged them: it put a vacancy (neutral, and +2) or a proton at each O, or a hydride beside each metal atom, relaxed, undid that and relaxed again, and kept any form that was over 0.04 eV lower with no O–O or metal–metal bond. A wider search can still find lower ones. A sputtered or ALD film isn't made so, and its structure may differ.", "known_errors": "At three sites in r²SCAN with a whole hole, a 3×3×3 mesh in place of the four k-points changed the cross-section by 1% on average, and moved the edge and peaks by at most 0.1 eV, though a faint peak can come or go. No larger cell was tried, and no second code has repeated a spectrum.", "lab_check": "Six measured peaks of crystalline β-Ga₂O₃, In₂O₃ and Mg(OH)₂ were compared with our nearest ones. On the scale that we had fixed beforehand, from the highest peaks of ZnO and MgO, r²SCAN's with a whole hole were 1.0 eV off on average, or 30% of the peaks' spacing, which misses our bar of 15%. That matched different peaks of MgO, so after seeing the spectra we set the scale here on ZnO alone. On it the miss is 0.5 eV (15%) with a whole hole in either functional, which is no fresh test. Half a hole does as well on the oxides, but gives no separate first peak in the hydroxide. The heights weren't checked, and we found no measured spectrum of a film like these or of a defect.", "series": "O K edges: added H atoms in amorphous In–Ga–Zn oxide (In:Ga:Zn = 3:1:1)", "cell": {"name": "cell 5, site 117", "atoms_with_no_defect": "In42 Ga14 Zn14 O98", "side_Å": 13.07, "film's_density_g/cm³": 6.27}, "charge": "+1", "hydrogen_is": "a hydroxyl", "atoms_within_4_Å_of_the_defect_or_described_below,_by_their_numbers_in_this_cell,_xyz_in_Å": "H 168: 0.00 0.00 0.00; O 70: -0.97 0.02 -0.04; O 155: 0.95 -1.81 0.51; Zn 60: -1.46 1.06 1.58; O 132: 1.92 0.19 -1.50; In 28: -1.65 0.23 -2.02; In 25: 1.30 -1.86 -1.54; In 41: -0.81 -2.10 1.66; O 76: -0.09 2.39 1.50; O 147: -0.75 -0.28 2.84; O 158: -0.57 -1.65 -2.60; In 36: 1.32 2.04 -2.37; O 141: 2.25 0.56 2.53; O 151: -0.20 3.12 -1.43; Ga 46: 1.10 -0.68 3.23; O 115: -1.66 -3.14 0.04; O 73: -0.47 1.29 -3.35; Ga 51: -0.24 3.72 0.27; O 117: -3.28 -0.94 -1.72; In 30: 1.80 2.68 2.22; O 167: -3.18 1.90 1.46", "O": "atom 70", "is": "a hydroxyl's O", "neighbours_(and_how_many_O_each_metal_has)": "Zn at 1.98 Å (4 O), In at 2.10 Å (5 O); H at 0.973 Å", "from_the_defect_Å": 0.97, "in_the_perfect_film": "Zn at 1.89 Å (4 O), In at 2.03 Å (5 O), In at 2.12 Å (5 O)", "moved_from_there_Å": 0.54, "initial-state_shift_in_r²SCAN_eV": 0.75, "of_which_the_change_from_the_perfect_film_eV": 1.45, "absorption_in_the_perfect_film": {"cross-section_in_Mb_at_every_0.5_eV_from_528_eV": {"r²SCAN, whole hole": "0.00 0.00 0.00 0.00 0.02 0.07 0.18 0.33 0.47 0.58 0.59 0.56 0.60 0.79 0.90 0.79 0.70 0.76 0.83 0.89 0.78 0.58 0.54 0.54 0.55 0.56 0.53 0.49 0.43 0.35 0.32 0.33 0.34 0.34 0.33 0.33 0.31 0.31 0.34 0.37 0.39", "r²SCAN, half a hole": "0.00 0.00 0.00 0.02 0.05 0.12 0.20 0.30 0.42 0.55 0.59 0.56 0.65 0.89 0.90 0.76 0.76 0.83 0.95 1.06 0.93 0.79 0.71 0.69 0.72 0.75 0.76 0.69 0.53 0.43 0.40 0.39 0.39 0.38 0.39 0.36 0.35 0.38 0.41 0.42 0.42", "LAK, whole hole": "0.00 0.00 0.00 0.00 0.02 0.08 0.20 0.35 0.49 0.58 0.60 0.59 0.66 0.81 0.84 0.72 0.68 0.77 0.80 0.80 0.69 0.54 0.52 0.53 0.55 0.56 0.53 0.48 0.41 0.34 0.32 0.33 0.34 0.33 0.32 0.31 0.30 0.30 0.34 0.36 0.36"}, "peaks_in_eV_(and_Mb)": {"r²SCAN, whole hole": "532.8 (0.60), 535.0 (0.90), 537.5 (0.89)", "r²SCAN, half a hole": "532.9 (0.60), 534.7 (0.93), 537.5 (1.06), 540.9 (0.76)", "LAK, whole hole": "534.8 (0.86), 537.3 (0.80), 540.3 (0.56)"}, "edge_eV": {"r²SCAN, whole hole": 531.24, "r²SCAN, half a hole": 531.26, "LAK, whole hole": 531.17}, "mean_energy_eV": {"r²SCAN, whole hole": 538.43, "r²SCAN, half a hole": 538.68, "LAK, whole hole": 538.36}}, "absorption_with_the_defect": {"cross-section_in_Mb_at_every_0.5_eV_from_528_eV": {"r²SCAN, whole hole": "0.00 0.00 0.00 0.00 0.00 0.00 0.00 0.00 0.01 0.05 0.13 0.26 0.40 0.54 0.73 1.04 1.37 1.51 1.47 1.15 0.85 0.74 0.68 0.68 0.71 0.64 0.55 0.51 0.48 0.46 0.48 0.47 0.46 0.40 0.35 0.37 0.39 0.36 0.32 0.32 0.31", "r²SCAN, half a hole": "0.00 0.00 0.00 0.00 0.00 0.00 0.00 0.01 0.03 0.07 0.14 0.21 0.31 0.43 0.50 0.59 0.76 0.99 1.15 1.27 1.38 1.20 0.97 0.93 0.92 0.87 0.80 0.74 0.68 0.65 0.63 0.62 0.57 0.50 0.46 0.47 0.46 0.41 0.39 0.37 0.34", "LAK, whole hole": "0.00 0.00 0.00 0.00 0.00 0.00 0.00 0.00 0.01 0.04 0.12 0.26 0.41 0.59 0.84 1.18 1.42 1.44 1.34 1.05 0.78 0.70 0.67 0.65 0.67 0.64 0.55 0.51 0.48 0.46 0.47 0.46 0.44 0.40 0.35 0.36 0.38 0.36 0.31 0.30 0.30"}, "peaks_in_eV_(and_Mb)": {"r²SCAN, whole hole": "536.6 (1.52)", "r²SCAN, half a hole": "538.0 (1.38)", "LAK, whole hole": "536.3 (1.45)"}, "edge_eV": {"r²SCAN, whole hole": 533.47, "r²SCAN, half a hole": 533.72, "LAK, whole hole": 533.48}, "mean_energy_eV": {"r²SCAN, whole hole": 539.28, "r²SCAN, half a hole": 539.99, "LAK, whole hole": 539.22}}, "change_from_the_perfect_film_eV": {"edge": {"r²SCAN, whole hole": 2.22, "r²SCAN, half a hole": 2.46, "LAK, whole hole": 2.31}, "mean energy": {"r²SCAN, whole hole": 0.84, "r²SCAN, half a hole": 1.32, "LAK, whole hole": 0.86}}, "run_times": ["r²SCAN ground state, with core levels and field gradients, in VASP, 2 runs (168 to 169 atoms): 658 to 1,169 s each on 16 vCPUs (AMD EPYC).", "r²SCAN single point with a core hole, and its absorption at that density, in VASP, 2 runs (168 to 169 atoms): 2,039 to 3,327 s each on 16 vCPUs (AMD EPYC, Intel Xeon).", "r²SCAN single point with half a core hole, and its absorption at that density, in VASP, 2 runs (168 to 169 atoms): 2,070 to 2,426 s each on 16 vCPUs (Intel Xeon).", "LAK single point with a core hole, and its absorption at that density, in VASP, 2 runs (168 to 169 atoms): 2,388 to 3,323 s each on 16 vCPUs (AMD EPYC).", "LAK ground state, with core levels and field gradients, in VASP, 2 runs (168 to 169 atoms): 836 to 1,102 s each on 16 vCPUs (AMD EPYC)."]}